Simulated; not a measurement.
{"formula": "Mg3Ni2Ge", "space_group": "Fd-3m", "property": "relaxed structure and formation energy", "method": {"name": "r²SCAN", "program": "dft", "known_error": "On alloys and other crystals with few anions or none in our tests, it missed measured formation enthalpies by 0.05 eV per atom and volumes by 1.5% on average. Its competing phases and elements may have used any of our builds. Put on one zero, their energies agreed within 0.13 meV per atom in nine of ten, but about one magnetic run in fifty ended in another state."}, "notes": ["A learned potential took the relaxation's first steps, and DFT finished it. No distortion of lower symmetry was looked for, except any that an order of spins or orbitals brings, so the crystal may be unstable against one.", "The hull is built from a list of measured and predicted phases of these elements, in the same method. Most of those were relaxed by a learned potential and then loosely by DFT, which in a few left the potential's cell as it was.", "In our tests the cohesive energies of 22 transition metals missed by 0.4 eV per atom on average, and a compound carries its elements' errors in proportion.", "The states at the Fermi level are averaged over about 0.1 eV.", "The formation energy is relative to hcp Mg, ferromagnetic fcc Ni and diamond Ge.", "Our list of phases has no other structure of this formula, so none was compared."], "structure": {"origin_choice": 2, "cell": {"a": 11.377}, "sites": [["Mg", "48f", 0.4292, 0.125, 0.125], ["Ni", "32e", 0.2068, 0.2068, 0.2068], ["Ge", "16c", 0, 0, 0]], "relaxed_in": "r²SCAN", "before_relaxation": {"source": "a guess, made by putting other elements into another crystal's structure, and relaxing or resizing it with learned potentials", "space_group": "Fd-3m", "origin_choice": 2, "cell": {"a": 11.361}, "sites": [["Mg", "48f", 0.4283, 0.125, 0.125], ["Ni", "32e", 0.2065, 0.2065, 0.2065], ["Ge", "16c", 0, 0, 0]]}}, "values": {"formation_energy_eV_per_atom": -0.298, "energy_above_hull_meV_per_atom": 0, "cohesive_energy_eV_per_atom": 3.35, "band_gap_eV": 0.0, "states_at_fermi_level_per_eV_per_atom": 0.49, "unenhanced_sommerfeld_coefficient_mJ_per_K2_per_mol_of_atoms": 1.16, "density_g_per_cm3": 4.74, "volume_Å3_per_atom": 15.34, "magnetic_order": "none", "dimensions_of_bonding": 3, "is_polar": false, "nearest_neighbours_Å": {"Ni–Ge": 2.45, "Mg–Ni": 2.72}, "neighbours": {"Mg": "4 Ni (2 at 2.72 and 2 at 2.85 Å), 2 Ge at 2.86 Å and 8 Mg (4 at 2.98 and 4 at 3.15 Å)", "Ni": "3 Ge at 2.45 Å, 3 Ni at 2.63 Å and 6 Mg (3 at 2.72 and 3 at 2.85 Å)", "Ge": "6 Ni at 2.45 Å and 6 Mg at 2.86 Å [icosahedron]"}, "lowest_mixture_of_other_formulas": [{"formula": "Mg2Ni3Ge", "space_group": "R-3m", "share_of_atoms": 0.5, "formation_energy_eV_per_atom": -0.355, "structure_is_by_analogy": true}, {"formula": "Mg2Ge", "space_group": "Fm-3m", "share_of_atoms": 0.25, "formation_energy_eV_per_atom": -0.351, "structure_is_from": "the Materials Project"}, {"formula": "Mg2Ni", "space_group": "P6_222", "share_of_atoms": 0.25, "formation_energy_eV_per_atom": -0.123, "structure_is_from": "the Materials Project"}], "energy_above_that_mixture_meV_per_atom": -2}, "notes_on_the_results": {"notes": ["The relaxed crystal is itself among the listed phases, one built by analogy with a form of Ni₂Zn₃Ge.", "No lower state came from starting with parallel or opposed spins."]}, "run_times": {"relaxation_and_ground_state": ["The learned potential PET-OMat, first guess at the structure, which DFT may not use (24 atoms): 11 s on 4 vCPUs (AMD EPYC).", "r²SCAN single point, 4 runs (24 atoms): from 13 s (108 k-points, light settings) to 24 s (6×6×6 k-mesh) on 4 vCPUs (AMD EPYC), summing to 71 s.", "r²SCAN single point, 8 runs (spin-polarised, light settings): from 8 s (24 atoms, 5×5×5 k-mesh) to 26 s (48 atoms, 54 k-points) on 16 vCPUs, summing to 2.1 min.", "r²SCAN relaxation (24 atoms, 5×5×5 k-mesh, 6 steps): 13 s on 16 vCPUs (AMD EPYC).", "r²SCAN single point with band energies (24 atoms, 5×5×5 k-mesh, bands at 29 k-points): 9 s on 16 vCPUs (AMD EPYC).", "Together these used 45 vCPU-minutes."]}}